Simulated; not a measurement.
{"formula": "Rb2FeCrSe4", "space_group": "Fddd", "property": "relaxed structure and formation energy", "method": {"name": "r²SCAN+rVV10", "program": "dft"}, "notes": ["A learned potential took the relaxation's first steps, and DFT finished it. No distortion of lower symmetry was looked for, except any that an order of spins or orbitals brings, so the crystal may be unstable against one.", "The hull is built from a list of measured and predicted phases of these elements, in the same method. Most of those were relaxed by a learned potential and then loosely by DFT, which in a few left the potential's cell as it was.", "In our tests the cohesive energies of 22 transition metals missed by 0.4 eV per atom on average, and a compound carries its elements' errors in proportion.", "Our list of phases has no other structure of this formula, so none was compared.", "r²SCAN's large moments can open a gap in a chalcogenide or pnictide of Fe, Co or Ni that is really a metal, as FeSe is, though a real gap may also be over twice as wide.", "r²SCAN+rVV10 can choose the wrong magnetic order, or give one to a crystal that really has none."], "values": {"formation_energy_eV_per_atom": -0.974, "energy_above_hull_meV_per_atom": 44, "cohesive_energy_eV_per_atom": 3.62, "band_gap_eV": 0.6, "gap_is_direct": false, "least_direct_gap_eV": 0.79, "density_g_per_cm3": 4.21, "volume_Å3_per_atom": 29.29, "magnetic_order": "antiferromagnetic", "kind_of_order_is_decided_in_this_method": true, "net_moment_μB_per_formula_unit": 0.0, "dimensions_of_bonding": 3, "is_polar": false, "nearest_neighbours_Å": {"Cr–Se": 2.33, "Fe–Se": 2.38, "Rb–Se": 3.54}, "neighbours": {"Rb": "8 Se at 3.54 to 3.66 Å", "Fe": "4 Se at 2.38 Å and 2 Cr at 2.88 Å [FeSe₄ tetrahedron, angles 103 to 113°]", "Cr": "4 Se at 2.33 Å and 2 Fe at 2.88 Å [CrSe₄ tetrahedron]", "Se": "1 Cr at 2.33 Å, 1 Fe at 2.38 Å (Cr–Se–Fe 75°) and 4 Rb at 3.54 to 3.66 Å"}, "lowest_mixture_of_other_formulas": [{"formula": "RbCrSe2", "space_group": "R-3m", "share_of_atoms": 0.5, "formation_energy_eV_per_atom": -1.104, "structure_is_by_analogy": true}, {"formula": "RbFeSe2", "space_group": "C2/c", "share_of_atoms": 0.5, "formation_energy_eV_per_atom": -0.933, "structure_is_from": "the Materials Project"}], "energy_above_that_mixture_meV_per_atom": 44}, "structure": {"origin_choice": 2, "cell": {"a": 5.76, "b": 13.562, "c": 23.994}, "sites": [["Rb", "16g", 0.125, 0.125, 0.4456], ["Fe", "8a", 0.125, 0.125, 0.125], ["Cr", "8b", 0.125, 0.125, 0.625], ["Se", "32h", 0.1186, 0.2778, 0.93]], "relaxed_in": "r²SCAN+rVV10", "before_relaxation": {"source": "a calculated one from the Alexandria database", "space_group": "Fddd", "origin_choice": 2, "cell": {"a": 5.563, "b": 14.173, "c": 24.799}, "sites": [["Rb", "16g", 0.125, 0.125, 0.4463], ["Fe", "8a", 0.125, 0.125, 0.125], ["Cr", "8b", 0.125, 0.125, 0.625], ["Se", "32h", 0.117, 0.2807, 0.9284]]}}, "notes_on_the_results": {"notes": ["Through its 4 Se, Fe shares edges with 2 Cr. Through its 4 Se, Cr shares edges with 2 Fe. That count leaves out Rb.", "The formation energy is relative to bcc Rb, ferromagnetic bcc Fe, antiferromagnetic bcc Cr and trigonal Se.", "The band gap is indirect, from a point near k = (0.48, 0, 0.02) to the zone-boundary point k = (0, 1, 1). The least direct gap lies at a point near k = (0.48, 0, 0.02). Here k is in the reciprocal axes of the conventional cell."], "on_the_method": {"known_error": "On compounds with a large volume per atom in our tests, it missed measured formation enthalpies by 0.06 eV per atom and volumes by 1.7% on average. Its competing phases and elements may have used any of our builds. Put on one zero, their energies agreed within 0.13 meV per atom in nine of ten, but about one magnetic run in fifty ended in another state."}}, "run_times": {"relaxation_and_ground_state": ["The learned potential PET-OMat, first guess at the structure, which DFT may not use (16 atoms): 6 s on 4 vCPUs (AMD EPYC).", "r²SCAN+rVV10 single point, 4 runs (16 atoms): from 25 s (30 k-points, light settings) to 62 s (30 k-points, spin-polarised, light settings) on 4 vCPUs (Intel Xeon), summing to 3.1 min.", "r²SCAN+rVV10 single point, 17 runs (spin-polarised): from 8 s (16 atoms, 80 k-points, light settings) to 44 s (32 atoms, 48 k-points, light settings) on 16 vCPUs, summing to 6.2 min.", "r²SCAN+rVV10 relaxation, 3 runs (16 atoms, spin-polarised, 6 steps): from 31 s (48 k-points) to 51 s (80 k-points) on 16 vCPUs, summing to 2.2 min.", "r²SCAN+rVV10 single point with band energies, 3 runs (16 atoms, 80 k-points, spin-polarised): from 44 s (bands at 17 k-points) to 92 s (bands at 74 k-points) on 16 vCPUs (Intel Xeon), summing to 3.0 min.", "Together these used 3.3 vCPU-hours."]}}